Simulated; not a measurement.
{"material": "amorphous In₅₈Zn₂₅Si₁₇ oxide", "family": "amorphous oxide semiconductors", "design": {"base": "In", "second": "Zn", "second_percent": 25, "third": "Si", "third_percent": 17, "fourth": null, "fourth_percent": 0}, "nominal_atomic_percent": {"In": 23.58, "O": 59.35, "Si": 6.91, "Zn": 10.16}, "method": "One cell of this glass, which learned potentials quenched from the melt and DFT then relaxed. One cell's values scatter about the glass's. Springs kept the hot anions from pairing. So fast a quench leaves more disorder than a real glass has, and the composition may really crystallise or unmix. VASP then calculated the cells in r²SCAN+rVV10 at one k-point, without spin. A cell counts as relaxed if no force is over 0.15 eV/Å. A learned potential proposes how the ions follow a strain or a field, and directions in which it slides are pinned. That can leave one cell's modulus a fifth too high. The moduli are Voigt's averages, an upper bound. Neighbours are counted within 1.32 times the cation's usual distance to its three nearest anions, and their means are over the cations. The mean bond length averages each kind of bond's median. The formation energy is from the elements' crystals and molecules, whose runs had their own cutoff and k-meshes, with no correction. The electrons' responses are plain r²SCAN's. ε∞ is from our DFT code, by perturbation theory on a 3×3×3 mesh, with the cells as VASP had relaxed them. The ions' part of κ is VASP's, with Born charges from a finite field at one k-point. The spectrum is VASP's, of independent electrons on a 3×3×3 mesh, with the empty bands raised by HSE06's shift. Tauc's line is fitted where α is 30,000 to 200,000 per cm, and no gap is given where it ends well below the cells' lowest transitions. The index is at 633 nm, from our DFT code's ε∞, with that spectrum's dispersion.", "check_against_measurements": {"summary": "Against measurements on dense films and bulk glasses of oxides and oxynitrides, this method's mean error, and its root-mean-square error in a change, were: density 1% low and 5% (45 cases); Young's modulus 18% low and 21% (29 cases); index 1% high and 3% (34 cases); dielectric constant κ 3% low and 37% (76 cases); Tauc gap 13% low and 23% (31 cases, and 1 with no value). Over amorphous materials of all sorts, they were 1% high and 2% for 50 bond lengths, and 1% high and 13% for 53 coordination numbers. No formation energy or thermal conductivity was compared. Those cases had ε∞ from VASP's finite field at one k-point, so the index and κ with our DFT code's ε∞ haven't been compared with measurements.", "properties": {"density": {"bar": "met", "least_change_taken_as_resolved": "12%"}, "Young's modulus": {"bar": "missed, with an error in a change of 21% (23% among films), against a bar of 11% and 64% for predicting no change", "least_change_taken_as_resolved": "26%"}, "refractive index": {"bar": "missed, with an error in a change of 4.1% among films, against a bar of 3.5% and 19% for predicting no change", "least_change_taken_as_resolved": "7%"}, "dielectric constant κ": {"bar": "missed, with an error in a change of 37% (45% among films), against a bar of 15% and 90% for predicting no change", "least_change_taken_as_resolved": "57%"}, "mean bond length": {"bar": "missed, with an error in a change of 2.7% among films, against a bar of 2% and 22% for predicting no change", "least_change_taken_as_resolved": "4%"}, "mean coordination number": {"bar": "missed, with an error in a change of 13% (15% among films), against a bar of 10% and 69% for predicting no change", "least_change_taken_as_resolved": "17%"}}}, "atoms_in_the_cell": {"In": 24, "O": 60, "Si": 7, "Zn": 10}, "density_g_per_cm3": 5.785, "youngs_modulus_gpa": 99.207, "mean_coordination": 4.927, "mean_bond_length_angstrom": 2.049, "formation_energy_ev_per_atom": -1.977, "static_dielectric_constant": 12.086, "refractive_index": 2.007, "bulk_modulus_gpa": 90.471, "shear_modulus_gpa": 37.657, "electronic_dielectric_constant": 3.855, "hse06_gap_between_levels_at_gamma_ev": 2.45, "failures": [], "structure_from_the_learned_potential": {"cubic_cell_side_angstrom": 10.965, "positions_angstrom": {"In": [[6.538, 9.217, 8.794], [1.432, 3.956, 5.233], [6.979, 2.809, 0.438], [9.564, 10.158, 8.023], [10.393, 1.342, 3.217], [5.422, 2.513, 5.497], [0.805, 3.524, 1.556], [3.973, 7.317, 9.405], [0.203, 9.021, 2.45], [9.958, 1.538, 10.357], [2.302, 0.571, 1.095], [6.264, 8.427, 3.349], [7.936, 10.682, 5.185], [4.86, 3.744, 9.023], [3.093, 10.011, 7.601], [7.706, 2.339, 7.85], [8.008, 10.276, 1.554], [3.987, 3.44, 1.417], [9.172, 7.361, 5.447], [1.459, 4.578, 9.575], [1.007, 7.106, 7.329], [0.651, 9.79, 5.483], [6.489, 6.538, 0.621], [9.283, 4.869, 10.661]], "O": [[8.633, 6.837, 10.564], [0.289, 1.313, 1.251], [2.068, 7.663, 2.636], [2.24, 8.585, 6.257], [2.358, 9.109, 9.326], [0.188, 10.701, 9.571], [10.938, 8.125, 9.997], [10.897, 8.069, 4.312], [9.971, 0.07, 5.867], [4.643, 8.558, 7.661], [2.113, 5.874, 5.825], [6.535, 10.814, 3.152], [3.584, 1.372, 10.662], [4.568, 8.962, 4.345], [4.001, 10.703, 2.106], [0.617, 4.96, 3.6], [6.233, 7.272, 9.471], [5.988, 3.441, 7.295], [6.145, 4.125, 4.318], [5.956, 1.869, 9.594], [3.916, 4.915, 2.96], [8.317, 1.128, 0.666], [9.527, 1.302, 8.257], [6.849, 8.574, 1.386], [2.467, 2.343, 2.349], [4.662, 5.659, 8.124], [4.782, 6.153, 5.198], [8.802, 3.876, 6.78], [5.525, 1.982, 1.917], [4.144, 0.767, 8.112], [6.07, 6.401, 2.873], [0.78, 2.039, 4.66], [2.855, 3.397, 8.672], [8.333, 3.174, 9.759], [10.384, 5.415, 1.499], [2.314, 4.68, 0.631], [0.406, 3.472, 7.045], [7.624, 4.746, 1.005], [10.391, 5.195, 8.772], [1.425, 9.655, 0.744], [2.102, 6.407, 8.891], [9.615, 8.867, 1.115], [7.865, 8.723, 4.594], [7.248, 1.548, 5.812], [9.397, 10.578, 3.186], [5.272, 4.171, 0.012], [8.953, 5.623, 3.985], [1.518, 10.44, 3.595], [9.809, 3.286, 2.783], [4.359, 6.999, 0.439], [10.509, 5.862, 6.311], [3.353, 3.205, 5.865], [5.291, 10.276, 10.025], [7.611, 10.034, 7.264], [8.55, 9.356, 9.765], [1.716, 0.455, 6.742], [7.587, 6.386, 6.386], [4.437, 1.151, 4.233], [10.463, 8.551, 6.989], [0.031, 3.386, 10.569]], "Si": [[10.154, 4.598, 7.277], [0.997, 9.408, 10.147], [4.737, 0.769, 9.674], [5.156, 0.66, 2.819], [9.396, 8.222, 10.597], [9.989, 4.913, 3.0], [5.222, 5.405, 3.82]], "Zn": [[3.156, 9.213, 3.123], [3.784, 5.082, 6.531], [7.715, 4.753, 5.339], [10.883, 1.585, 6.69], [1.432, 6.735, 4.204], [3.011, 6.32, 1.575], [2.717, 2.018, 7.401], [2.488, 1.252, 4.133], [6.446, 6.325, 7.786], [4.2, 7.891, 5.855]]}}, "structure_relaxed_by_dft": {"cubic_cell_side_angstrom": 10.944, "positions_angstrom": {"In": [[6.524, 9.201, 8.785], [1.431, 3.949, 5.213], [6.978, 2.808, 0.45], [9.542, 10.146, 8.003], [10.357, 1.338, 3.208], [5.404, 2.507, 5.491], [0.808, 3.523, 1.569], [3.962, 7.315, 9.396], [0.194, 8.999, 2.448], [9.956, 1.532, 10.336], [2.295, 0.568, 1.103], [6.243, 8.405, 3.337], [7.904, 10.661, 5.172], [4.854, 3.745, 9.017], [3.092, 9.996, 7.581], [7.69, 2.331, 7.835], [7.998, 10.241, 1.528], [3.979, 3.434, 1.415], [9.155, 7.348, 5.433], [1.457, 4.575, 9.561], [0.999, 7.091, 7.324], [0.652, 9.77, 5.473], [6.471, 6.512, 0.616], [9.27, 4.861, 10.633]], "O": [[8.609, 6.814, 10.486], [0.283, 1.305, 1.248], [2.055, 7.647, 2.626], [2.235, 8.562, 6.254], [2.374, 9.098, 9.313], [0.206, 10.694, 9.546], [10.921, 8.116, 9.962], [10.877, 8.052, 4.309], [9.943, 0.07, 5.837], [4.641, 8.553, 7.65], [2.114, 5.858, 5.819], [6.535, 10.789, 3.146], [3.571, 1.381, 10.646], [4.558, 8.949, 4.344], [4.003, 10.679, 2.092], [0.61, 4.944, 3.577], [6.216, 7.261, 9.463], [5.978, 3.446, 7.283], [6.138, 4.103, 4.302], [5.952, 1.866, 9.586], [3.895, 4.898, 2.968], [8.306, 1.12, 0.654], [9.512, 1.304, 8.241], [6.827, 8.55, 1.369], [2.462, 2.336, 2.36], [4.644, 5.656, 8.123], [4.789, 6.134, 5.198], [8.798, 3.846, 6.752], [5.52, 1.985, 1.921], [4.143, 0.774, 8.093], [6.053, 6.383, 2.861], [0.757, 2.043, 4.65], [2.851, 3.391, 8.665], [8.308, 3.181, 9.732], [10.364, 5.43, 1.481], [2.317, 4.669, 0.63], [0.42, 3.468, 7.039], [7.633, 4.739, 1.027], [10.377, 5.195, 8.751], [1.412, 9.634, 0.749], [2.092, 6.408, 8.89], [9.589, 8.797, 1.121], [7.837, 8.701, 4.593], [7.231, 1.551, 5.798], [9.392, 10.534, 3.159], [5.28, 4.178, 0.024], [8.925, 5.627, 3.972], [1.516, 10.425, 3.58], [9.767, 3.283, 2.763], [4.348, 6.988, 0.446], [10.493, 5.85, 6.286], [3.346, 3.191, 5.848], [5.27, 10.253, 10.021], [7.583, 10.04, 7.254], [8.537, 9.355, 9.756], [1.715, 0.453, 6.71], [7.603, 6.361, 6.4], [4.431, 1.137, 4.233], [10.435, 8.538, 6.984], [0.036, 3.38, 10.554]], "Si": [[10.14, 4.588, 7.258], [1.004, 9.394, 10.125], [4.728, 0.771, 9.66], [5.153, 0.656, 2.816], [9.379, 8.194, 10.563], [9.951, 4.914, 2.974], [5.213, 5.386, 3.813]], "Zn": [[3.154, 9.19, 3.109], [3.78, 5.068, 6.531], [7.698, 4.735, 5.328], [10.849, 1.594, 6.651], [1.439, 6.72, 4.199], [3.001, 6.308, 1.575], [2.7, 2.018, 7.391], [2.48, 1.244, 4.143], [6.435, 6.311, 7.777], [4.186, 7.864, 5.85]]}}, "run_times": ["r²SCAN response to a field in our DFT code, 4 runs (101 to 103 atoms): 25 to 34 s each on one H100."]}